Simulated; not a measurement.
{"formula": "NaFeO2", "space_group": "Pna2_1", "property": "phonon spectrum", "method": {"name": "harmonic phonons by finite displacements in r²SCAN+U", "program": "The DFT code for the forces and phonopy 4.13 for the interpolation, with our own scripts for the force constants and sums", "known_error": "In our tests of r²SCAN on magnetic insulators, mostly with a U, the highest optical frequency at Γ, without any longitudinal shift, was typically 1% from the measured one and at worst 35% (17 crystals), and the entropy, which lacks the spins' part, up to 22% too low (4)."}, "notes": ["The force constants are from frozen waves at 8 distinct wavevectors, on a superlattice that is at least 10 Å across.", "The LO–TO splitting is from Born charges and ε∞ found by perturbation theory with PBEsol+U, on the crystal as relaxed in PBEsol+U, with a U of 3.5 eV on Fe, so the longitudinal modes and the highest frequency are less sure than the rest.", "The optical frequencies at Γ are without the shift of the longitudinal modes.", "The sums over the modes are given whether or not the crystal survives to each temperature, and leave out anharmonicity, thermal expansion and the spins' part.", "An instability between the calculated wavevectors could be missed, as could a weak one to a uniform strain.", "The Debye temperature is that of a Debye spectrum with the same mean frequency, and can lie far from the usual one, which rests on the sound waves.", "The dispersion's lines are in the reciprocal axes of the conventional cell, and run from Γ up to the wave that doubles the primitive cell. A point with * is interpolated, which is least sure for the lowest branches, and can make a real mode imaginary. At ζ = 0 the longitudinal modes have their shift for that direction.", "Wavevectors q are in the reciprocal axes of the conventional cell.", "The remaining notes are on the crystal's structure and ground state.", "In our tests on oxides, the gap in r²SCAN with a U missed measured ones by 0.5 eV on average, and was about as often too wide as too narrow.", "r²SCAN+U can choose the wrong magnetic order, or give one to a crystal that really has none."], "structure": {"cell": {"a": 5.693, "b": 7.106, "c": 5.373}, "sites": [["Na", "4a", 0.0765, 0.1223, 0], ["Fe", "4a", 0.0691, 0.6268, 0.0135], ["O", "4a", 0.0452, 0.5897, 0.3575], ["O", "4a", 0.1129, 0.1611, 0.4316]], "relaxed_in": "r²SCAN+U (U = 2.5 eV on Fe)", "starting_structure": "a measured one from the Crystallography Open Database"}, "values": {"has_imaginary_modes": false, "highest_frequency_cm-1": 735, "optical_frequencies_at_gamma_cm-1": [103, 109, 114, 147, 152, 156, 158, 160, 190, 192, 196, 197, 203, 214, 221, 224, 242, 259, 261, 265, 267, 281, 288, 289, 296, 297, 324, 335, 340, 426, 428, 437, 464, 471, 480, 500, 507, 608, 611, 612, 627, 629, 708, 719, 725], "highest_longitudinal_frequency_at_gamma_cm-1": 735, "frequencies_at_zone_boundary_cm-1": {"q = (0, 1/2, 1/2)": [71, 71, 84, 84, 109, 109, 137, 137, 146, 146, 153, 153, 182, 182, 208, 208, 220, 220, 230, 230, 255, 255, 265, 265, 277, 277, 301, 301, 316, 316, 338, 338, 422, 422, 468, 468, 478, 478, 523, 523, 609, 609, 617, 617, 720, 720, 725, 725], "q = (1/2, 0, 0)": [73, 73, 80, 80, 102, 102, 136, 136, 160, 160, 171, 171, 180, 180, 200, 200, 208, 208, 232, 232, 265, 265, 275, 275, 282, 282, 291, 291, 312, 312, 341, 341, 426, 426, 461, 461, 486, 486, 499, 499, 611, 611, 628, 628, 710, 710, 731, 731], "q = (0, 0, 1/2)": [75, 75, 83, 83, 101, 101, 106, 106, 149, 149, 153, 153, 185, 185, 196, 196, 197, 197, 257, 257, 265, 265, 268, 268, 289, 289, 295, 295, 316, 316, 337, 337, 427, 427, 463, 463, 485, 485, 514, 514, 609, 609, 616, 616, 718, 718, 728, 728], "q = (1/2, 1/2, 0)": [76, 76, 88, 88, 125, 125, 136, 136, 166, 166, 172, 172, 189, 189, 201, 201, 228, 228, 228, 228, 242, 242, 248, 248, 285, 285, 298, 298, 315, 315, 333, 333, 422, 422, 469, 469, 471, 471, 514, 514, 611, 611, 628, 628, 709, 709, 729, 729], "q = (0, 1/2, 0)": [76, 76, 78, 78, 121, 121, 147, 147, 166, 166, 182, 182, 187, 187, 199, 199, 227, 227, 238, 238, 239, 239, 251, 251, 275, 275, 304, 304, 320, 320, 337, 337, 421, 421, 455, 455, 477, 477, 515, 515, 609, 609, 628, 628, 710, 710, 727, 727], "q = (1/2, 0, 1/2)": [86, 86, 86, 86, 133, 133, 133, 133, 145, 145, 145, 145, 160, 160, 160, 160, 218, 218, 218, 218, 270, 270, 270, 270, 287, 287, 287, 287, 335, 335, 335, 335, 452, 452, 452, 452, 498, 498, 498, 498, 615, 615, 615, 615, 725, 725, 725, 725], "q = (1/2, 1/2, 1/2)": [94, 94, 96, 96, 121, 121, 133, 133, 154, 154, 155, 155, 164, 164, 172, 172, 222, 222, 225, 225, 253, 253, 258, 258, 284, 284, 298, 298, 324, 324, 337, 337, 440, 440, 445, 445, 504, 504, 510, 510, 613, 613, 616, 616, 723, 723, 726, 726]}, "dispersion_cm-1": {"(ζ, 0, 0)": {"ζ = 0": [0, 0, 0, 103, 109, 114, 147, 152, 156, 158, 160, 190, 192, 197, 197, 208, 214, 222, 224, 242, 259, 261, 265, 267, 281, 288, 289, 296, 301, 324, 340, 353, 426, 428, 447, 464, 471, 480, 500, 507, 608, 612, 627, 629, 703, 708, 719, 735], "ζ = 1/4*": [40, 47, 74, 104, 107, 122, 133, 133, 143, 162, 163, 173, 175, 197, 199, 203, 218, 223, 226, 246, 258, 264, 272, 273, 277, 283, 286, 298, 305, 317, 341, 347, 425, 428, 454, 467, 471, 482, 503, 503, 610, 611, 627, 629, 705, 709, 724, 734], "ζ = 1/2": [73, 73, 80, 80, 102, 102, 136, 136, 160, 160, 171, 171, 180, 180, 200, 200, 208, 208, 232, 232, 265, 265, 275, 275, 282, 282, 291, 291, 312, 312, 341, 341, 426, 426, 461, 461, 486, 486, 499, 499, 611, 611, 628, 628, 710, 710, 731, 731]}, "(0, ζ, 0)": {"ζ = 0": [0, 0, 0, 103, 109, 114, 147, 152, 156, 158, 160, 190, 192, 197, 197, 203, 214, 221, 225, 244, 259, 261, 267, 272, 281, 288, 296, 296, 297, 324, 335, 340, 426, 428, 437, 464, 472, 500, 501, 507, 608, 611, 627, 629, 704, 708, 724, 725], "ζ = 1/4*": [39, 39, 68, 106, 109, 125, 134, 143, 156, 175, 179, 182, 184, 192, 201, 209, 216, 223, 227, 236, 252, 253, 261, 264, 276, 282, 295, 305, 313, 317, 338, 339, 422, 425, 444, 462, 473, 488, 507, 516, 608, 610, 627, 629, 707, 709, 725, 726], "ζ = 1/2": [76, 76, 78, 78, 121, 121, 147, 147, 166, 166, 182, 182, 187, 187, 199, 199, 227, 227, 238, 238, 239, 239, 251, 251, 275, 275, 304, 304, 320, 320, 337, 337, 421, 421, 455, 455, 477, 477, 515, 515, 609, 609, 628, 628, 710, 710, 727, 727]}, "(0, 0, ζ)": {"ζ = 0": [0, 0, 0, 103, 109, 114, 147, 152, 156, 158, 160, 190, 192, 197, 203, 209, 214, 221, 224, 242, 261, 263, 265, 267, 281, 289, 293, 297, 307, 324, 335, 340, 426, 429, 437, 471, 480, 484, 500, 507, 608, 611, 612, 627, 708, 719, 722, 725], "ζ = 1/4*": [41, 50, 86, 96, 104, 117, 117, 128, 138, 142, 157, 173, 175, 195, 199, 205, 208, 231, 235, 259, 262, 263, 265, 266, 283, 291, 293, 295, 310, 326, 329, 339, 429, 430, 439, 473, 479, 495, 495, 515, 608, 610, 612, 624, 712, 720, 725, 726], "ζ = 1/2": [75, 75, 83, 83, 101, 101, 106, 106, 149, 149, 153, 153, 185, 185, 196, 196, 197, 197, 257, 257, 265, 265, 268, 268, 289, 289, 295, 295, 316, 316, 337, 337, 427, 427, 463, 463, 485, 485, 514, 514, 609, 609, 616, 616, 718, 718, 728, 728]}}, "density_of_states": {"bin_width_cm-1": 40, "percent_of_modes": [0, 3, 8, 10, 11, 8, 11, 10, 6, 0, 4, 6, 6, 1, 0, 8, 0, 3, 5]}, "mean_frequency_cm-1": 327, "mean_frequency_by_element_cm-1": {"Na": 202, "Fe": 273, "O": 417}, "debye_temperature_of_the_mean_frequency_K": 628, "widest_gap_cm-1": 82, "branch_groups": [{"branches": 32, "range_cm-1": [0, 353], "kinetic_energy_percent": {"Na": 37, "O": 35, "Fe": 27}}, {"branches": 8, "range_cm-1": [421, 523], "kinetic_energy_percent": {"O": 71, "Fe": 28}}, {"branches": 4, "range_cm-1": [605, 629], "kinetic_energy_percent": {"O": 84, "Fe": 16}}, {"branches": 4, "range_cm-1": [703, 735], "kinetic_energy_percent": {"O": 91}}], "zero_point_energy_meV_per_atom": 60.9, "vibrational_free_energy_meV_per_atom": {"50 K": 61, "100 K": 59, "200 K": 49, "298 K": 31, "600 K": -62, "1000 K": -241}, "vibrational_entropy_J_per_K_mol_atoms": {"50 K": 1.4, "100 K": 5.4, "200 K": 14.1, "298 K": 21.3, "600 K": 36.6, "1000 K": 48.8}, "isochoric_heat_capacity_J_per_K_mol_atoms": {"50 K": 3.2, "100 K": 8.9, "200 K": 16.2, "298 K": 19.8, "600 K": 23.4, "1000 K": 24.3}, "isochoric_specific_heat_at_298_K_J_per_g_K": 0.714, "mean_on_site_force_constant_N_per_m": {"Na": 62, "Fe": 347, "O": 202}, "rms_displacement_along_one_axis_at_298_K_Å": {"Na": 0.118, "Fe": 0.084, "O": 0.103}, "rms_displacement_along_one_axis_at_0_K_Å": {"Na": 0.065, "Fe": 0.042, "O": 0.061}, "rms_displacement_by_axis_at_298_K_Å": {"Na": {"a": 0.119, "b": 0.107, "c": 0.128}, "Fe": {"a": 0.083, "b": 0.082, "c": 0.087}, "O": {"a": 0.104, "b": 0.097, "c": 0.108}}}, "measured": ["Measured on NaFeO2 (phase not stated): heat capacity 84.52 J/(mol K) (298.15 K, 98.6% pure).", "Measured on NaFeO2 (phase not stated): heat capacity 84.24 J/(mol K) (296.11 K).", "Measured: standard entropy 88.3 J/(mol K) (orthorhombic, 298 K)."], "ground_state": {"method": "r²SCAN+U", "program": "dft", "energy_above_hull_meV_per_atom": 0, "magnetic_order": "antiferromagnetic"}, "notes_on_the_results": {"notes": ["The zone's boundary is listed only where a wave doubles the cell. The softest mode there has 40% of its kinetic energy on O, 39% on Na and 21% on Fe.", "The forces are those of its calculated antiferromagnetic order at 0 K."]}, "run_times": {"this_property": ["r²SCAN+U single point (16 atoms, 64 k-points, spin-polarised): 85 s on 4 vCPUs (Intel Xeon).", "r²SCAN+U single point, 108 runs (spin-polarised): from 9 s (16 atoms, 64 k-points) to 68 s (32 atoms, 32 k-points) on 16 vCPUs, summing to 70 min.", "PBEsol+U single point (16 atoms, 48 k-points, spin-polarised): 26 s on 4 vCPUs (Intel Xeon).", "PBEsol+U single point (16 atoms, 200 k-points, spin-polarised): 22 s on 16 vCPUs (Intel Xeon).", "PBEsol+U relaxation (16 atoms, 48 k-points, spin-polarised, 4 steps): 13 s on 16 vCPUs (Intel Xeon).", "PBEsol+U single point with band energies, 2 runs (16 atoms, 200 k-points, spin-polarised): 13 s (bands at 56 k-points) and 33 s (bands at 101 k-points) on 16 vCPUs.", "PBEsol+U DFPT permittivity and Born charges with their ground state (16 atoms, 72 k-points, further k-points of its own for the field's response, spin-polarised): 82 s on 16 vCPUs (Intel Xeon).", "phonopy, phonon spectrum and thermal properties from given force constants (16 atoms): 3 s on 4 vCPUs (AMD EPYC).", "phonopy, phonon density of states from given force constants (16 atoms): 2 s on 4 vCPUs (AMD EPYC).", "phonopy, phonon dispersion from given force constants (16 atoms): 1 s on 4 vCPUs (AMD EPYC).", "Together these used 19 vCPU-hours."]}}